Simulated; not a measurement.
{"formula": "W5Mo4Cr", "space_group": "P4/mmm", "property": "optical response and colour of a metal", "method": {"name": "r²SCAN", "program": "dft", "known_error": "In our tests on 21 metals, its reflectance near 633 nm missed the measured one by 4 percentage points in the median, but by 19 to 28 in copper, TiN and AuAl₂, and in an earlier test by 38 in VN."}, "notes": ["The spectrum is that of independent particles, without local fields or spin–orbit coupling. The free electrons' damping isn't calculated, but taken as 0.1 eV. The transitions between bands are smeared by 0.1 eV, and their lifetimes, which would smooth peaks and dips, are left out.", "A reflectance is a flat surface's at normal incidence, and the colour is that of its mirror reflection in daylight. They and ε are means over polarisations. The film is free-standing and has that mean ε, and the sunlight is AM1.5G. The sphere is far smaller than the wavelength, and a value for a range is a mean over photon energy.", "The lowest plasmon is taken as the first energy at which ε₁ rises through zero with an ε₂ under 2, or under 5 if that zero is sharp. The strongest peak of energy loss can lie far higher. Over 8 eV ε₁ often grazes zero, so the plasmon can be many eV wide, and another zero could have counted. Its energy hasn't been tested against measurement.", "The remaining notes are on the crystal's structure and ground state.", "r²SCAN puts the magnetic metals Cr, Fe and Co too low in energy beside many of their compounds, so one that has been made can seem unstable, most of all where that element is among its competing phases."], "structure": {"cell": {"a": 3.133, "c": 15.649}, "sites": [["W", "1a", 0, 0, 0], ["W", "2g", 0, 0, 0.203], ["W", "2g", 0, 0, 0.4055], ["Mo", "2h", 0.5, 0.5, 0.1016], ["Mo", "2h", 0.5, 0.5, 0.3044], ["Cr", "1d", 0.5, 0.5, 0.5]], "relaxed_in": "r²SCAN", "starting_structure": "a calculated one from the Alexandria database"}, "values": {"unscreened_plasma_energy_of_free_electrons_eV": 6.11, "least_unscreened_plasma_energy_over_polarisations_eV": 5.69, "polarisation_of_plasmon_and_onset": "none, as they are those of the mean ε", "lowest_plasmon_eV": 15.73, "interband_onset_eV": null, "reflectance_percent": {"450 nm": 57, "550 nm": 54, "633 nm": 54, "650 nm": 55}, "permittivity_at_633_nm": {"ε1": 2.8, "ε2": 23}, "interband_ε2": {"0.5 eV": 123, "0.75 eV": 71, "1 eV": 41, "1.25 eV": 31, "1.5 eV": 27, "2 eV": 23, "3 eV": 24, "5 eV": 24}, "colour_CIELAB": {"L*": 79, "a*": 0, "b*": -2, "C*": 2}, "sunlight_absorbed_by_an_opaque_piece_percent": 36, "daylight_through_a_10_nm_film_percent": 17, "width_of_hyperbolic_range_eV": 0.0, "absorption_of_a_small_sphere_in_water_um2_per_um3": {"400 to 700 nm": 9.7, "700 to 1350 nm": 4.3}, "mean_interband_ε2_from_800_to_2500_nm": 53}, "ground_state": {"method": "r²SCAN", "program": "dft", "energy_above_hull_meV_per_atom": 50, "magnetic_order": "none"}, "notes_on_the_results": {"notes": ["The free electrons' plasma energy is 6.11 eV (6.3 across c and 5.7 along c). The mean ε₁ first rises through zero at 1.85 eV, but with an ε₂ of 23 that is too damped to count as a plasmon. The lowest zero that is sharp, or has little loss, is the plasmon at 15.73 eV.", "Up to 8 eV, the mean ε₂ of the transitions between bands has a local peak of 24 at 4.9 eV. It is already over 1 at 0.3 eV, the lowest energy that is looked at, so no onset is given. A clear window, in which it stays under 1 just above the plasmon, is looked for only where the plasmon lies under 5 eV.", "The absorption of a small sphere of it in water has no strong, clear peak between 0.5 and 5 eV, but rises to 22 μm² per μm³ by 5 eV. The sphere's plasmon needs ε₁ near −3.5 and a small ε₂.", "From 2.88 eV to 3.18 eV, ε₁ is negative for one polarisation and positive for another, and that is the widest of several such stretches. But to count as hyperbolic it has to be larger in size than ε₂ in both, and no such range is 0.05 eV wide. Within that stretch it comes nearest at 3.09 eV, where ε is −0.47 + 23i across c and 0.51 + 24i along c."]}, "run_times": {"this_property": ["r²SCAN single point with independent-particle optics (10 atoms, 392 k-points, 171 bands, k·p interpolation between the k-points): 3.1 min on 4 vCPUs (AMD EPYC)."]}}